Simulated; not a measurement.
{"subject": "A step of wet etching: the Si–N bond of Si(NHSiH₃)₂(NH₂)–NHSiH₃, attacked in water by two HF, with 3 further water molecules", "context": "The cluster is a free molecule that stands for one site of silicon nitride, with no lattice to hold it. The etchant is met in concentrated HF. Clusters and etchants are crossed systematically, so this needn't be a workable etch, and one step's rate isn't a film's etch rate.", "cluster_smiles": "N[Si:1](N[SiH3])(N[SiH3])[NH:2][SiH3]", "etchant_smiles": "[FH:3].F", "numbered_atoms": "1 is the centre, 2 leaves it, and 3 or an atom like it attacks. Protons on N, O, S and halogens are free to move, so the names are of the starting forms.", "total_charge": 0, "method": {"search": "A learned potential (OrbMol-v2), with a correction for the solvent that we fitted to DFT, searched at random for the complexes, intermediates and saddles, with protons passing directly or by way of the other molecules. It kept only paths on which the named etchant breaks the named bond, though a water may bind the centre too, and which leave the cluster's other bonds whole. So an attack by another of the molecules, on another bond or on a capping group may be faster. Most of that search ran on a quicker network that we taught to copy the potential, which then refined the lowest. All structures are closed shells, so no path by way of radicals, or of the solid's own electrons and holes, was searched.", "structures_and_vibrations": "B3LYP-D4 in PySCF, in a C-PCM continuum of water with SMD's radii (but at least 2 Å for metals), then converged the lowest candidates, followed each saddle downhill to both its ends by relaxations in short steps, and gave the vibrations, by differences of its forces. Its basis is def2-SVP on H to F, and def2-TZVP on heavier atoms without the main groups' f functions, with diffuse functions on N, chalcogens and halogens. Every structure, vibration and energy here is from DFT or beyond. ", "energies": "Final energies are single points by PySCF, in the def2-TZVPD basis with density fitting, in SMD's continuum of water at 25 °C, with SMD18's radii for Br and I and at least 2 Å for each metal. Elements past Kr have def2's scalar-relativistic core potentials, and there is no other relativity, no spin–orbit coupling and no counterpoise correction. The second continuum is C-PCM, with 1.2 times the van der Waals radii (1.32 Å for H, and at least 2.4 Å for metals) and no surface tensions. The values in a vacuum are on the same structures. There most ions with two or more negative charges don't bind their last electrons, which only the basis holds in. CCSD(T) is a composite estimate of its basis limit in a vacuum, with ωB97M-V's solvation energy added: Hartree–Fock in quadruple zeta, MP2's correlation extrapolated from triple and quadruple zeta (both by PySCF), and Psi4's DLPNO-CCSD(T) less its local MP2 in triple zeta, with its normal cut-offs, but for a tight one on pairs and looser ones on triples. The bases are jun-cc-pV(n+d)Z for H, B to F and Al to Cl, cc-pwCVnZ for the d block, and aug-cc-pwCVnZ less its highest diffuse shell for the heavier p block, with core potentials from Cu on. The d block's outer cores and the heavier p block's d shells are correlated, and other cores are frozen. On 14 small reactions of ours, the local approximation was 0.014 eV (0.6% of their mean size) from canonical CCSD(T) on average, and at most 0.04 eV (3%), and bound every complex a little too weakly.", "charges_and_bond_orders": "Charges, Wiberg's bond orders (both in intrinsic atomic orbitals) and frontier levels are ωB97M-V's in SMD. Atoms are numbered by their lines in that point's own structure, and angles are in degrees.", "free_energies": "A free energy adds to each method's energy the zero-point and thermal terms of a rigid rotor and harmonic oscillator, with Grimme's free-rotor entropy for soft modes, at 1 mol/L. Each state is the lowest arrangement that was found for it, with no symmetry number or entropy of conformers, so values are for one bond. Changes of conformer and of hydrogen bonds, the moves of protons away from an intermediate's centre or within the reactants' and products' complexes, and a metal's uptake of water are all taken to be fast.", "barriers_and_rates": "The barrier is the largest rise in free energy along the path, from the separate reactants, their complex, or any intermediate that is reached before that rise's top. B3LYP-D4, with estimated thermal terms, judges which minima off the path are so reached. But where such a minimum seemed deep enough to raise the barrier, and its way in lay within about 30 kJ/mol of that top, ωB97M-V at 25 °C settles it for all methods. Every method's barrier is along the path that is lowest by ωB97M-V, which needn't be its own lowest. Rates are Eyring's, with no tunnelling or recrossing. The continuum is that of pure water at 25 °C at every temperature, which is a rough stand-in for a hot or concentrated bath, and its own entropy is counted in the energy. Bringing molecules together costs a gas's entropy here, so a barrier from the separate reactants probably grows too fast with temperature, by roughly 15 kJ/mol in 100 K, and these rates give no reliable activation energy."}, "known_errors": "These calculations missed their check against measurements, in every method. On 31 measured rates of molecules in water, ωB97M-V's barriers are 13 kJ/mol (17%) off on average, which is over a hundredfold in rate. It orders 49 of 53 clearly different pairs of molecules' rates rightly, but its differences are about as far off as the measured ones are large. Against 19 etch rates of Si, Ge and their compounds, each taken as one site's barrier, it's 27 kJ/mol (30%) off, and orders only 16 of 21 clear pairs rightly, so it doesn't predict selectivities. Its 22 activation energies are 30 kJ/mol (51%) too low on average. No molecule tested an oxidation, fluoride's attack on Si, or any bond of Si or Ge but Si–O, and nothing tested HfO₂, ZrO₂, a low-k film or any III–V compound but AlN. For Si–N bonds, ωB97M-V's barriers are 38 kJ/mol (40%) too low on average against six etch rates of silicon nitride, and they wrongly make it faster than silica in dilute HF. In our own tests, three new searches in place of the one, with an earlier and less thorough way of following them up, moved 102 barriers by 4 kJ/mol (6%) on average, 13 of them by over 10, and by at most 26. Converging and vibrating the structures again in a triple-zeta basis on every atom moved 21 smaller cases' barriers by 1.2 kJ/mol (1.4%) on average, and by at most 4. The forces leave out the grid's response. Adding it, on a finer grid, moved 34 structures' free energies by 0.3 kJ/mol on average (0.4% of a typical barrier), and by at most 3.", "separate_reactants": {"about": "The zero of every level is the cluster alone at 1 mol/L, and the etchant together with its waters at 1 mol/L, each in the continuum. That leaves out the coming together of HF and HF from a dilute bath, whose free energy is +4 kJ/mol by ωB97M-V at 1 mol/L, from three waters round each.", "cluster": {"centre": "Si2", "centre's_charge": 1.76, "centre's_neighbours": [{"atoms": "Si2–N7", "group": "NH(Si), which leaves", "length_ang": 1.724, "bond_order": 0.75, "charge": -1.2, "hydrogen_bonds_accepted": 0}, {"atoms": "Si2–N1", "group": "NH₂", "length_ang": 1.716, "bond_order": 0.82, "charge": -1.05, "hydrogen_bonds_accepted": 0, "angle_from_the_leaving_atom": 110}, {"atoms": "Si2–N3", "group": "NH(Si)", "length_ang": 1.729, "bond_order": 0.73, "charge": -1.2, "hydrogen_bonds_accepted": 0, "angle_from_the_leaving_atom": 106}, {"atoms": "Si2–N5", "group": "NH(Si)", "length_ang": 1.72, "bond_order": 0.76, "charge": -1.19, "hydrogen_bonds_accepted": 0, "angle_from_the_leaving_atom": 109}], "highest_filled_eV": -9.426, "lowest_empty_eV": 0.859}, "etchant_with_its_waters": {"molecules": "2 HF + 3 H₂O", "highest_filled_eV": -11.835}}, "mechanism": "associative: the centre takes a new group, and the bond breaks afterwards", "lowest_path_found": [{"point": "the reactants' complex", "molecules": "Si₄H₁₅N₄⁺ + HF₂⁻ + 3 H₂O", "free_energy_at_25_C_kJ_per_mol": {"ωB97M-V": -16.5, "PBE0-D3(BJ)": -20.2, "r²SCAN-D4": -18.9, "LC-ωPBE-D3(BJ)": -18.5, "ωB97M-V in C-PCM": -11.2}, "energy_without_thermal_terms_by_ωB97M-V_kJ_per_mol": -78.1, "centre": "Si2", "centre's_charge": 1.77, "centre's_neighbours": [{"atoms": "Si2–N7", "group": "NH(Si), which leaves", "length_ang": 1.697, "bond_order": 0.82, "charge": -1.19, "hydrogen_bonds_accepted": 0}, {"atoms": "Si2–N1", "group": "NH₃", "length_ang": 1.83, "bond_order": 0.57, "charge": -0.8, "hydrogen_bonds_accepted": 0, "angle_from_the_leaving_atom": 105}, {"atoms": "Si2–N3", "group": "NH(Si)", "length_ang": 1.694, "bond_order": 0.83, "charge": -1.19, "hydrogen_bonds_accepted": 0, "angle_from_the_leaving_atom": 113}, {"atoms": "Si2–N5", "group": "NH(Si)", "length_ang": 1.701, "bond_order": 0.81, "charge": -1.19, "hydrogen_bonds_accepted": 0, "angle_from_the_leaving_atom": 111}]}, {"point": "saddle 1", "what": "Between the two ends of its descents, Si2–F10 forms and H29 moves from O12 to F9.", "unstable_mode_per_cm": "91i", "that_mode_mostly_changes": ["Si2–F10"], "free_energy_at_25_C_kJ_per_mol": {"ωB97M-V": 16.3, "PBE0-D3(BJ)": 22.6, "r²SCAN-D4": 11.2, "LC-ωPBE-D3(BJ)": 20.9, "ωB97M-V in C-PCM": 23.7}, "energy_without_thermal_terms_by_ωB97M-V_kJ_per_mol": -62.6, "centre": "Si2", "centre's_charge": 1.75, "centre's_neighbours": [{"atoms": "Si2–N7", "group": "NH(Si), which leaves", "length_ang": 1.708, "bond_order": 0.81, "charge": -1.18, "hydrogen_bonds_accepted": 0}, {"atoms": "Si2–N1", "group": "NH₃", "length_ang": 1.861, "bond_order": 0.54, "charge": -0.77, "hydrogen_bonds_accepted": 0, "angle_from_the_leaving_atom": 112}, {"atoms": "Si2–N3", "group": "NH(Si)", "length_ang": 1.706, "bond_order": 0.82, "charge": -1.16, "hydrogen_bonds_accepted": 0, "angle_from_the_leaving_atom": 123}, {"atoms": "Si2–N5", "group": "NH(Si)", "length_ang": 1.744, "bond_order": 0.74, "charge": -1.19, "hydrogen_bonds_accepted": 0, "angle_from_the_leaving_atom": 103}, {"atoms": "Si2–F10", "group": "F", "length_ang": 2.309, "bond_order": 0.16, "charge": -0.65, "hydrogen_bonds_accepted": 2, "angle_from_the_leaving_atom": 79}], "other_changing_bonds": [{"atoms": "F9–H29", "length_ang": 1.065, "bond_order": 0.49}, {"atoms": "O12–H29", "length_ang": 1.312, "bond_order": 0.34}]}, {"point": "intermediate 1", "what": "an adduct", "molecules": "Si₄H₁₅N₄F + HF + 3 H₂O", "free_energy_at_25_C_kJ_per_mol": {"ωB97M-V": -43.5, "PBE0-D3(BJ)": -38.4, "r²SCAN-D4": -47.0, "LC-ωPBE-D3(BJ)": -40.4, "ωB97M-V in C-PCM": -36.0}, "energy_without_thermal_terms_by_ωB97M-V_kJ_per_mol": -121.5, "centre": "Si2", "centre's_charge": 1.75, "centre's_neighbours": [{"atoms": "Si2–N7", "group": "NH(Si), which leaves", "length_ang": 1.762, "bond_order": 0.7, "charge": -1.16, "hydrogen_bonds_accepted": 1}, {"atoms": "Si2–N1", "group": "NH₃", "length_ang": 1.985, "bond_order": 0.44, "charge": -0.77, "hydrogen_bonds_accepted": 0, "angle_from_the_leaving_atom": 90}, {"atoms": "Si2–N3", "group": "NH(Si)", "length_ang": 1.739, "bond_order": 0.76, "charge": -1.18, "hydrogen_bonds_accepted": 0, "angle_from_the_leaving_atom": 120}, {"atoms": "Si2–N5", "group": "NH(Si)", "length_ang": 1.738, "bond_order": 0.75, "charge": -1.18, "hydrogen_bonds_accepted": 0, "angle_from_the_leaving_atom": 119}, {"atoms": "Si2–F9", "group": "F", "length_ang": 1.747, "bond_order": 0.43, "charge": -0.61, "hydrogen_bonds_accepted": 0, "angle_from_the_leaving_atom": 89}]}, {"point": "saddle 2", "what": "Between the two ends of its descents, H29 moves from F9 to O13 and H34 moves from O13 to N7.", "unstable_mode_per_cm": "690i", "that_mode_mostly_changes": ["N7–H34", "O13–H34"], "free_energy_at_25_C_kJ_per_mol": {"ωB97M-V": -28.4, "PBE0-D3(BJ)": -27.8, "r²SCAN-D4": -41.4, "LC-ωPBE-D3(BJ)": -28.5, "ωB97M-V in C-PCM": -20.8}, "energy_without_thermal_terms_by_ωB97M-V_kJ_per_mol": -102.6, "centre": "Si2", "centre's_charge": 1.75, "centre's_neighbours": [{"atoms": "Si2–N7", "group": "NH(Si), which leaves", "length_ang": 1.799, "bond_order": 0.63, "charge": -1.1, "hydrogen_bonds_accepted": 1}, {"atoms": "Si2–N1", "group": "NH₃", "length_ang": 1.981, "bond_order": 0.45, "charge": -0.77, "hydrogen_bonds_accepted": 0, "angle_from_the_leaving_atom": 89}, {"atoms": "Si2–N3", "group": "NH(Si)", "length_ang": 1.732, "bond_order": 0.77, "charge": -1.18, "hydrogen_bonds_accepted": 0, "angle_from_the_leaving_atom": 116}, {"atoms": "Si2–N5", "group": "NH(Si)", "length_ang": 1.73, "bond_order": 0.78, "charge": -1.17, "hydrogen_bonds_accepted": 0, "angle_from_the_leaving_atom": 119}, {"atoms": "Si2–F10", "group": "F", "length_ang": 1.742, "bond_order": 0.44, "charge": -0.61, "hydrogen_bonds_accepted": 0, "angle_from_the_leaving_atom": 90}], "other_changing_bonds": [{"atoms": "N7–H34", "length_ang": 1.397, "bond_order": 0.34}, {"atoms": "F9–H29", "length_ang": 1.308, "bond_order": 0.28}, {"atoms": "O13–H29", "length_ang": 1.084, "bond_order": 0.56}, {"atoms": "O13–H34", "length_ang": 1.144, "bond_order": 0.5}]}, {"point": "intermediate 2", "what": "an adduct", "molecules": "Si₄H₁₆N₄F⁺ + F⁻ + 3 H₂O", "free_energy_at_25_C_kJ_per_mol": {"ωB97M-V": -47.7, "PBE0-D3(BJ)": -40.6, "r²SCAN-D4": -50.5, "LC-ωPBE-D3(BJ)": -47.2, "ωB97M-V in C-PCM": -33.6}, "energy_without_thermal_terms_by_ωB97M-V_kJ_per_mol": -133.8, "note": "It's the same molecule as intermediate 3, but for its conformer and any protons away from the centre, with a like group named as the one that leaves. So no saddle need be crossed between them.", "centre": "Si2", "centre's_charge": 1.76, "centre's_neighbours": [{"atoms": "Si2–N7", "group": "NH₂(Si), which leaves", "length_ang": 1.86, "bond_order": 0.53, "charge": -0.96, "hydrogen_bonds_accepted": 0}, {"atoms": "Si2–N1", "group": "NH₃", "length_ang": 1.972, "bond_order": 0.46, "charge": -0.78, "hydrogen_bonds_accepted": 0, "angle_from_the_leaving_atom": 88}, {"atoms": "Si2–N3", "group": "NH(Si)", "length_ang": 1.719, "bond_order": 0.81, "charge": -1.17, "hydrogen_bonds_accepted": 0, "angle_from_the_leaving_atom": 115}, {"atoms": "Si2–N5", "group": "NH(Si)", "length_ang": 1.722, "bond_order": 0.79, "charge": -1.17, "hydrogen_bonds_accepted": 0, "angle_from_the_leaving_atom": 115}, {"atoms": "Si2–F10", "group": "F", "length_ang": 1.718, "bond_order": 0.47, "charge": -0.62, "hydrogen_bonds_accepted": 0, "angle_from_the_leaving_atom": 89}]}, {"point": "saddle 3", "what": "Between the two ends of its descents, Si2–N7 breaks.", "unstable_mode_per_cm": "157i", "that_mode_mostly_changes": ["Si2–N7"], "free_energy_at_25_C_kJ_per_mol": {"ωB97M-V": -13.4, "PBE0-D3(BJ)": -6.6, "r²SCAN-D4": -14.6, "LC-ωPBE-D3(BJ)": -9.0, "ωB97M-V in C-PCM": -2.2}, "energy_without_thermal_terms_by_ωB97M-V_kJ_per_mol": -91.9, "centre": "Si2", "centre's_charge": 1.83, "centre's_neighbours": [{"atoms": "Si2–N7", "group": "NH₂(Si), which leaves", "length_ang": 2.489, "bond_order": 0.19, "charge": -0.98, "hydrogen_bonds_accepted": 0}, {"atoms": "Si2–N1", "group": "NH₃", "length_ang": 1.854, "bond_order": 0.55, "charge": -0.8, "hydrogen_bonds_accepted": 0, "angle_from_the_leaving_atom": 169}, {"atoms": "Si2–N3", "group": "NH(Si)", "length_ang": 1.699, "bond_order": 0.84, "charge": -1.17, "hydrogen_bonds_accepted": 0, "angle_from_the_leaving_atom": 83}, {"atoms": "Si2–N5", "group": "NH(Si)", "length_ang": 1.697, "bond_order": 0.79, "charge": -1.21, "hydrogen_bonds_accepted": 0, "angle_from_the_leaving_atom": 86}, {"atoms": "Si2–F9", "group": "F", "length_ang": 1.622, "bond_order": 0.62, "charge": -0.57, "hydrogen_bonds_accepted": 0, "angle_from_the_leaving_atom": 77}]}, {"point": "the products' complex", "molecules": "Si₃H₁₁N₃F₂ + SiH₅N + 3 H₂O", "free_energy_at_25_C_kJ_per_mol": {"ωB97M-V": -95.4, "PBE0-D3(BJ)": -80.9, "r²SCAN-D4": -96.3, "LC-ωPBE-D3(BJ)": -85.8, "ωB97M-V in C-PCM": -86.2}, "energy_without_thermal_terms_by_ωB97M-V_kJ_per_mol": -180.1, "centre": "Si2", "centre's_charge": 1.84, "centre's_neighbours": [{"atoms": "Si2–N7", "group": "NH₂(Si), which leaves", "length_ang": 3.858, "bond_order": 0, "charge": -1.01, "hydrogen_bonds_accepted": 1}, {"atoms": "Si2–N1", "group": "NH₃", "length_ang": 1.87, "bond_order": 0.52, "charge": -0.78, "hydrogen_bonds_accepted": 0}, {"atoms": "Si2–N3", "group": "NH(Si)", "length_ang": 1.718, "bond_order": 0.8, "charge": -1.17, "hydrogen_bonds_accepted": 0}, {"atoms": "Si2–N5", "group": "NH(Si)", "length_ang": 1.721, "bond_order": 0.78, "charge": -1.17, "hydrogen_bonds_accepted": 0}, {"atoms": "Si2–F9", "group": "F", "length_ang": 1.727, "bond_order": 0.46, "charge": -0.63, "hydrogen_bonds_accepted": 0}, {"atoms": "Si2–F10", "group": "F", "length_ang": 1.742, "bond_order": 0.46, "charge": -0.62, "hydrogen_bonds_accepted": 1}]}], "barrier": {"at_25_C_kJ_per_mol": {"ωB97M-V": 34.4, "PBE0-D3(BJ)": 42.8, "r²SCAN-D4": 35.9, "LC-ωPBE-D3(BJ)": 39.5}, "range_over_the_methods_kJ_per_mol": 8.4, "that_range_as_percent_of_ωB97M-V's_barrier": 24, "by_ωB97M-V_it_runs": "from intermediate 2 to saddle 3", "its_parts_by_ωB97M-V_kJ_per_mol": {"energy_in_a_vacuum": 24.7, "the_continuum": 17.1, "zero_point_energy": -6.8, "thermal_enthalpy": 0.1, "minus_T_times_entropy": -0.8}, "the_same_rise_by_the_structures'_B3LYP-D4_kJ_per_mol": 32.7}, "rates": [{"celsius": 25, "barrier_by_ωB97M-V_kJ_per_mol": 34.4, "log10_of_the_rate_per_second_with_1_mol_per_L_of_etchant_with_its_parts_together": {"ωB97M-V": 6.8, "PBE0-D3(BJ)": 5.3, "r²SCAN-D4": 6.5, "LC-ωPBE-D3(BJ)": 5.9, "ωB97M-V in C-PCM": 6.7}}, {"celsius": 80, "barrier_by_ωB97M-V_kJ_per_mol": 34.8, "log10_of_the_rate_per_second_with_1_mol_per_L_of_etchant_with_its_parts_together": {"ωB97M-V": 7.7, "PBE0-D3(BJ)": 6.2, "r²SCAN-D4": 7.5, "LC-ωPBE-D3(BJ)": 6.7, "ωB97M-V in C-PCM": 7.4}}], "other_minima": [{"point": "intermediate 3", "what": "an adduct", "molecules": "Si₄H₁₆N₄F⁺ + F⁻ + 3 H₂O", "free_energy_at_25_C_kJ_per_mol": {"PBE0-D3(BJ)": -36.3, "r²SCAN-D4": -46.6, "LC-ωPBE-D3(BJ)": -40.2, "ωB97M-V in C-PCM": -35.3}, "energy_without_thermal_terms_by_ωB97M-V_kJ_per_mol": -129.4, "note": "It's the same molecule as intermediate 2, but for its conformer and any protons away from the centre, with a like group named as the one that leaves. So no saddle need be crossed between them.", "centre": "Si2", "centre's_charge": 1.76, "centre's_neighbours": [{"atoms": "Si2–N7", "group": "NH(Si), which leaves", "length_ang": 1.721, "bond_order": 0.8, "charge": -1.17, "hydrogen_bonds_accepted": 0}, {"atoms": "Si2–N1", "group": "NH₃", "length_ang": 1.953, "bond_order": 0.48, "charge": -0.78, "hydrogen_bonds_accepted": 0, "angle_from_the_leaving_atom": 91}, {"atoms": "Si2–N3", "group": "NH(Si)", "length_ang": 1.721, "bond_order": 0.81, "charge": -1.17, "hydrogen_bonds_accepted": 0, "angle_from_the_leaving_atom": 129}, {"atoms": "Si2–N5", "group": "NH₂(Si)", "length_ang": 1.861, "bond_order": 0.54, "charge": -0.97, "hydrogen_bonds_accepted": 0, "angle_from_the_leaving_atom": 115}, {"atoms": "Si2–F9", "group": "F", "length_ang": 1.735, "bond_order": 0.45, "charge": -0.6, "hydrogen_bonds_accepted": 0, "angle_from_the_leaving_atom": 90}]}], "net_reaction": {"about": "That bond's reaction with the neutral reagent, between separate molecules in the continuum with no explicit water, each at 1 mol/L but for water, which is pure. Against eight measured equilibria, ωB97M-V's net reactions are 28 kJ/mol (109%) too favourable for the four in which HF replaces a borate's OH, and 6 (47%) off on average for the rest. Against the NBS tables (Wagman et al., J. Phys. Chem. Ref. Data 11, Suppl. 2, 1982), ωB97M-V in SMD hydrates a lone HF 14 kJ/mol (43%) too weakly, and a water 4 kJ/mol (16%) too strongly, which by itself makes the side with HF too high.", "smiles": "F + N[Si](N[SiH3])(N[SiH3])N[SiH3] >> N[SiH3] + N[Si](F)(N[SiH3])N[SiH3]", "free_energy_at_25_C_kJ_per_mol": {"ωB97M-V": -82.4, "PBE0-D3(BJ)": -76.0, "r²SCAN-D4": -86.7, "LC-ωPBE-D3(BJ)": -74.7, "CCSD(T)": -81.3, "ωB97M-V in C-PCM": -83.8}, "energy_without_thermal_terms_by_ωB97M-V_kJ_per_mol": -71.7}, "other_saddles_or_held_points": {"about": "These are the structures' own B3LYP-D4 energies, with no thermal terms, above the reactants' complex. None is on the paths above.", "list": [{"between": ["the products' complex", "an adduct"], "is_a_saddle": true, "energy_kJ_per_mol": -5.8, "changing_bonds_ang": ["Si–N 2.57"]}, {"between": ["intermediate 3", "intermediate 1"], "is_a_saddle": true, "energy_kJ_per_mol": -3.1, "changing_bonds_ang": ["N–H 1.40", "F–H 1.31", "O–H 1.08", "O–H 1.14"]}, {"between": ["intermediate 3", "an adduct"], "is_a_saddle": true, "energy_kJ_per_mol": 22.7, "changing_bonds_ang": ["N–H 1.37", "F–H 1.14", "O–H 1.21", "O–H 1.15"]}, {"between": ["intermediate 3", "an adduct"], "is_a_saddle": true, "energy_kJ_per_mol": 25.4, "changing_bonds_ang": ["Si–F 2.78"]}, {"between": ["the products' complex", "an adduct"], "is_a_saddle": true, "energy_kJ_per_mol": 27.0, "changing_bonds_ang": ["Si–N 2.59", "F–H 1.09", "O–H 1.28"]}, {"between": ["the reactants' complex", "an adduct"], "is_a_saddle": true, "energy_kJ_per_mol": 57.0, "changing_bonds_ang": ["Si–F 2.55", "F–H 1.17", "F–H 1.11"]}]}, "starts_in_the_search": 9805, "series": ["Si(NH₂)–NHSiH₃, with NH₂ or NHSiH₃ on the centre, in which what changes is the number of NHSiH₃ groups on the centre", "Si(NHSiH₃)₂(NH₂)–NHSiH₃ with each etchant"], "structures_ang": {"the separate cluster": ["N -1.683 1.967 0.838", "Si -0.598 0.756 0.290", "N 0.693 1.296 -0.725", "Si 1.184 0.576 -2.216", "N 0.126 0.011 1.661", "Si 1.791 -0.418 1.836", "N -1.451 -0.433 -0.621", "Si -1.485 -2.130 -0.303", "H -1.323 2.717 1.427", "H -2.371 2.342 0.186", "H 1.184 2.150 -0.459", "H 2.419 1.266 -2.667", "H 1.474 -0.873 -2.068", "H 0.166 0.707 -3.294", "H -0.473 -0.176 2.466", "H 2.691 0.764 1.925", "H 2.274 -1.250 0.705", "H 1.926 -1.196 3.094", "H -2.026 -0.116 -1.403", "H -2.265 -2.776 -1.390", "H -2.129 -2.464 0.996", "H -0.123 -2.722 -0.276"], "the reactants' complex": ["N -0.001 0.915 1.620", "Si 0.828 0.140 0.184", "N 1.543 1.372 -0.731", "Si 3.166 1.442 -1.335", "N 1.992 -0.941 0.792", "Si 1.973 -2.668 0.603", "N -0.407 -0.678 -0.645", "Si -0.629 -0.742 -2.363", "F -3.782 0.952 0.321", "F -2.054 2.438 0.634", "O -0.655 3.271 -1.495", "O -2.897 -1.539 0.837", "O -1.216 -1.265 2.975", "H -0.436 0.177 2.224", "H 0.643 1.452 2.212", "H 0.910 2.123 -1.044", "H 3.487 0.289 -2.215", "H 4.162 1.447 -0.233", "H 3.296 2.695 -2.116", "H 2.750 -0.567 1.365", "H 3.202 -3.193 1.243", "H 0.788 -3.286 1.253", "H 1.957 -3.060 -0.828", "H -1.156 -1.121 -0.100", "H -1.232 0.500 -2.916", "H 0.673 -0.950 -3.040", "H -1.536 -1.876 -2.661", "H -0.769 1.561 1.320", "H -2.981 1.647 0.460", "H -1.008 2.797 -2.263", "H -1.224 2.982 -0.743", "H -3.621 -2.182 0.818", "H -3.307 -0.662 0.652", "H -0.600 -2.013 2.964", "H -1.862 -1.457 2.252"], "saddle 1": ["N -1.205 0.885 0.428", "Si 0.597 0.767 -0.026", "N 1.604 0.408 1.303", "Si 2.152 -1.116 1.923", "N 0.876 2.460 -0.335", "Si 2.358 3.345 -0.311", "N 0.814 0.061 -1.566", "Si 1.066 0.928 -3.042", "F -2.774 -0.177 -1.707", "F 0.034 -1.429 0.416", "O -1.772 -1.535 2.293", "O -1.855 -2.289 -1.125", "O -3.398 -3.244 0.902", "H -1.455 0.274 1.218", "H -1.819 0.602 -0.361", "H 2.012 1.220 1.768", "H 2.640 -2.042 0.875", "H 3.326 -0.771 2.777", "H 1.199 -1.824 2.811", "H 0.063 3.017 -0.603", "H 2.605 4.035 0.986", "H 2.344 4.382 -1.373", "H 3.489 2.412 -0.537", "H 0.723 -0.950 -1.640", "H 1.120 -0.084 -4.128", "H 2.337 1.696 -3.059", "H -0.031 1.883 -3.346", "H -1.428 -1.707 3.182", "H -2.387 -1.143 -1.476", "H -4.306 -2.906 0.889", "H -0.993 -1.612 1.683", "H -2.481 -2.709 -0.477", "H -1.069 -2.020 -0.566", "H -1.474 1.839 0.692", "H -2.911 -2.658 1.532"], "intermediate 1": ["N -1.915 1.166 -0.280", "Si -0.687 -0.285 -0.852", "N -1.957 -0.988 -1.811", "Si -1.888 -2.488 -2.660", "N -0.441 -0.746 0.805", "Si 0.600 -2.005 1.351", "N 0.402 0.901 -1.567", "Si 1.444 0.543 -2.914", "F 0.392 -1.561 -1.364", "F -0.894 3.100 1.602", "O 1.120 2.279 2.566", "O 0.503 0.393 4.425", "O 2.423 1.294 0.447", "H -2.279 1.697 -1.077", "H -2.734 0.791 0.209", "H -2.862 -0.523 -1.848", "H -3.237 -2.714 -3.248", "H -0.908 -2.508 -3.777", "H -1.582 -3.651 -1.786", "H -0.902 -0.218 1.542", "H 2.031 -1.797 1.004", "H 0.215 -3.360 0.882", "H 0.513 -2.019 2.841", "H 1.709 1.125 -0.219", "H 1.885 1.847 -3.477", "H 0.776 -0.221 -3.999", "H 2.653 -0.209 -2.499", "H 1.639 1.861 1.823", "H -1.486 1.853 0.362", "H 0.925 1.562 3.224", "H 0.082 1.870 -1.570", "H 0.508 -0.508 4.059", "H 1.144 0.364 5.153", "H 2.819 0.424 0.611", "H -0.010 2.733 2.041"], "saddle 2": ["N -0.029 -1.571 -0.774", "Si 0.972 0.036 -0.191", "N 1.579 -0.837 1.176", "Si 2.547 -0.195 2.454", "N 1.752 0.136 -1.732", "Si 2.968 1.272 -2.200", "N -0.596 0.890 0.035", "Si -0.657 2.648 0.164", "F -1.868 -2.393 1.301", "F 1.827 1.456 0.346", "O -3.766 -2.162 -0.497", "O -2.494 -0.229 -1.963", "O -1.679 -0.145 2.084", "H -0.617 -1.387 -1.594", "H 0.604 -2.336 -1.029", "H 1.319 -1.815 1.289", "H 2.771 -1.303 3.421", "H 3.879 0.289 2.009", "H 1.890 0.918 3.188", "H 1.525 -0.558 -2.441", "H 3.376 0.915 -3.585", "H 4.183 1.220 -1.344", "H 2.494 2.679 -2.216", "H -1.305 0.572 -0.649", "H -0.164 3.080 1.489", "H -2.091 3.018 0.048", "H 0.088 3.337 -0.913", "H -0.662 -1.938 -0.041", "H -1.775 -1.184 1.793", "H -3.091 -2.283 0.223", "H -4.574 -1.880 -0.044", "H -3.124 0.379 -2.376", "H -3.044 -0.885 -1.467", "H -1.164 0.359 1.195", "H -1.073 -0.103 2.843"], "intermediate 2": ["N 0.024 -1.442 -1.449", "Si 0.836 0.066 -0.472", "N 1.679 -1.028 0.550", "Si 2.740 -0.613 1.856", "N 1.336 0.792 -1.952", "Si 2.299 2.224 -2.126", "N -0.878 0.523 0.087", "Si -1.767 1.757 -0.893", "F -1.982 -1.944 0.379", "F 1.437 1.410 0.413", "O -1.251 -1.742 2.863", "O -0.859 0.965 2.900", "O -3.806 -1.415 -1.436", "H -0.526 -1.156 -2.266", "H 0.730 -2.098 -1.799", "H 1.584 -2.029 0.386", "H 3.249 -1.894 2.413", "H 3.906 0.198 1.421", "H 2.060 0.126 2.950", "H 1.157 0.297 -2.824", "H 2.569 2.376 -3.580", "H 3.603 2.135 -1.421", "H 1.609 3.450 -1.654", "H -1.451 -0.354 0.184", "H -0.964 2.992 -0.880", "H -3.076 1.956 -0.239", "H -1.920 1.207 -2.253", "H -0.628 -1.963 -0.833", "H -3.289 -1.192 -2.223", "H -1.968 -2.061 3.429", "H -1.572 -1.874 1.927", "H -0.992 -0.013 2.992", "H 0.042 1.123 3.221", "H -0.804 0.862 1.076", "H -3.129 -1.640 -0.747"], "saddle 3": ["N 1.095 1.501 -0.282", "Si -0.109 0.273 -0.975", "N 0.923 -0.610 -1.997", "Si 2.654 -0.685 -2.193", "N -0.676 -0.459 0.447", "Si -0.353 -2.058 1.018", "N -1.887 -1.007 -2.154", "Si -3.386 -0.975 -1.228", "F -1.064 1.440 -1.573", "F -0.005 2.869 1.725", "O 1.369 1.358 3.320", "O 2.989 0.194 1.453", "O -2.206 1.555 2.057", "H 1.875 1.042 0.230", "H 1.504 2.132 -0.979", "H 0.455 -1.320 -2.557", "H 2.924 -1.189 -3.560", "H 3.297 -1.600 -1.215", "H 3.240 0.664 -2.023", "H -1.195 0.155 1.093", "H 1.059 -2.238 1.453", "H -1.241 -2.320 2.176", "H -0.610 -3.057 -0.049", "H -1.963 -0.548 -3.066", "H -3.293 -2.003 -0.169", "H -3.575 0.369 -0.641", "H -4.559 -1.281 -2.088", "H -1.398 2.129 1.924", "H 0.626 2.107 0.449", "H 0.840 1.991 2.752", "H -1.579 -1.967 -2.338", "H 2.455 0.561 2.203", "H 2.800 -0.757 1.453", "H -2.825 1.821 1.362", "H 1.821 1.912 3.973"], "the products' complex": ["N -1.881 0.986 1.918", "Si -0.894 -0.260 0.933", "N -0.487 -1.731 1.723", "Si -1.318 -3.243 1.620", "N -0.518 0.236 -0.671", "Si -1.453 -0.010 -2.101", "N 2.709 -0.553 -0.414", "Si 2.137 -1.853 -1.426", "F -2.391 -0.934 0.396", "F 0.525 0.524 1.570", "O 2.470 1.961 -1.671", "O 1.232 3.032 0.576", "O -1.487 3.463 0.510", "H -1.516 1.115 2.868", "H -2.872 0.741 1.997", "H 0.399 -1.744 2.224", "H -1.482 -3.730 0.226", "H -0.497 -4.240 2.359", "H -2.667 -3.213 2.243", "H 2.604 1.046 -1.298", "H -0.703 0.616 -3.222", "H -2.795 0.629 -2.047", "H -1.653 -1.445 -2.423", "H 2.116 -0.277 0.372", "H 1.358 -1.326 -2.572", "H 1.293 -2.840 -0.709", "H 3.344 -2.536 -1.958", "H 3.665 -0.663 -0.071", "H -1.826 1.921 1.450", "H 1.883 1.837 -2.433", "H 1.087 2.192 1.053", "H 1.648 2.741 -0.271", "H -0.504 3.380 0.429", "H 0.297 0.833 -0.787", "H -1.823 3.345 -0.391"], "intermediate 3": ["N -1.283 -0.187 -1.182", "Si -0.625 -0.532 0.624", "N -2.046 0.146 1.319", "Si -2.456 0.207 3.002", "N 0.757 0.669 0.291", "Si 1.685 1.345 1.688", "N -0.287 -2.169 0.217", "Si 0.490 -3.346 1.223", "F 0.039 -0.785 2.206", "F 0.551 -0.686 -3.140", "O 0.674 1.813 -3.724", "O 2.486 -0.696 -1.463", "O -0.272 2.742 -1.356", "H -2.120 -0.748 -1.374", "H -0.591 -0.414 -1.938", "H -2.775 0.488 0.695", "H -3.829 0.772 3.081", "H -2.472 -1.132 3.644", "H -1.555 1.080 3.794", "H 0.407 1.470 -0.288", "H 0.738 1.898 2.671", "H 2.556 0.293 2.240", "H 2.507 2.431 1.107", "H -0.523 -2.499 -0.717", "H 0.586 -4.594 0.420", "H -0.271 -3.654 2.460", "H 1.865 -2.952 1.623", "H -1.555 0.791 -1.324", "H 1.788 -0.720 -2.184", "H 0.099 1.980 -4.486", "H 0.617 0.825 -3.556", "H 1.447 0.184 -0.344", "H 3.192 -0.129 -1.807", "H 0.099 3.616 -1.168", "H 0.076 2.492 -2.253"]}, "run_times": ["search by a learned potential (OrbMol-v2) plus a model of solvation (35 atoms): 988 s on 32 vCPUs (Intel Xeon).", "convergence of saddles, with the descents to their ends, by B3LYP-D4 in C-PCM water, in PySCF, 9 runs (35 atoms): 458 to 1,758 s each on 16 vCPUs (AMD EPYC, Intel Xeon).", "relaxation of the lowest candidates by B3LYP-D4 in C-PCM water, in PySCF, 6 runs (35 atoms): 102 to 1,000 s each on 16 vCPUs (AMD EPYC, Intel Xeon).", "vibrations by B3LYP-D4 in C-PCM water, in PySCF, 8 runs (35 atoms): 942 to 1,663 s each on 32 vCPUs (AMD EPYC, Intel Xeon).", "def2-TZVPD single points in PySCF, in four functionals in SMD water, and in ωB97M-V also in C-PCM and a vacuum, 13 runs (35 atoms): 732 to 1,616 s each on 8 vCPUs (AMD EPYC, Intel Xeon).", "search by a learned potential (OrbMol-v2) plus a model of solvation, 4 runs (13 to 22 atoms): 159 to 445 s each on 16 vCPUs (AMD EPYC).", "relaxation of the lowest candidates by B3LYP-D4 in C-PCM water, in PySCF, 2 runs (17 to 22 atoms): 163 to 413 s each on 8 vCPUs (AMD EPYC).", "vibrations by B3LYP-D4 in C-PCM water, in PySCF, 2 runs (17 to 22 atoms): 304 to 444 s each on 16 vCPUs (AMD EPYC).", "relaxation of the lowest candidates by B3LYP-D4 in C-PCM water, in PySCF, 4 runs (2 to 13 atoms): 12 to 132 s each on 4 vCPUs (AMD EPYC).", "vibrations by B3LYP-D4 in C-PCM water, in PySCF, 4 runs (2 to 13 atoms): 7 to 180 s each on 4 vCPUs (AMD EPYC).", "def2-TZVPD single points in PySCF, in four functionals in SMD water, and in ωB97M-V also in C-PCM and a vacuum, 6 runs (2 to 22 atoms): 11 to 417 s each on 4 vCPUs (AMD EPYC).", "search by a learned potential (OrbMol-v2) plus a model of solvation, 2 runs (2 to 7 atoms): 11 to 22 s each on 4 vCPUs (AMD EPYC)."]}